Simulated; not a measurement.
{"material": "amorphous In₆₃Zn₃₇ oxide", "family": "amorphous oxide semiconductors", "design": {"base": "In", "second": "Zn", "second_percent": 37, "third": null, "third_percent": 0, "fourth": null, "fourth_percent": 0}, "nominal_atomic_percent": {"In": 27.21, "O": 56.8, "Zn": 15.98}, "method": "The learned potential PET-MAD-S 1.6 cooled 6 melts of about 100 atoms (starting temperature 3000 to 3500 K) at 66 to 220 K/ps, with its pressure corrected to DFT's, to 45% of their starting temperature, and then to 300 K in a few ps. r²SCAN+rVV10 then relaxed each glass's atoms and volume at 0 K. Springs kept the hot anions from pairing. So fast a quench leaves more disorder than a real glass has, and the composition may really crystallise or unmix. VASP then calculated the cells in r²SCAN+rVV10 at one k-point, without spin. A cell counts as relaxed if no force is over 0.15 eV/Å. A learned potential proposes how the ions follow a strain or a field, and directions in which it slides are pinned. That can leave one cell's modulus a fifth too high. The moduli are Voigt's averages, an upper bound. Neighbours are counted within 1.32 times the cation's usual distance to its three nearest anions, and their means are over the cations. The mean bond length averages each kind of bond's median. The formation energy is from the elements' crystals and molecules, whose runs had their own cutoff and k-meshes, with no correction. The electrons' responses are plain r²SCAN's. ε∞ is from our DFT code, by perturbation theory on a 3×3×3 mesh, with the cells as VASP had relaxed them. The ions' part of κ is VASP's, with Born charges from a finite field at one k-point. The spectrum is VASP's, of independent electrons on a 3×3×3 mesh, with the empty bands raised by HSE06's shift. Tauc's line is fitted where α is 30,000 to 200,000 per cm, and no gap is given where it ends well below the cells' lowest transitions. The index is at 633 nm, from our DFT code's ε∞, with that spectrum's dispersion.", "check_against_measurements": {"summary": "Against measurements on dense films and bulk glasses of oxides and oxynitrides, this method's mean error, and its root-mean-square error in a change, were: density 1% low and 5% (45 cases); Young's modulus 18% low and 21% (29 cases); index 1% high and 3% (34 cases); dielectric constant κ 3% low and 37% (76 cases); Tauc gap 13% low and 23% (31 cases, and 1 with no value). Over amorphous materials of all sorts, they were 1% high and 2% for 50 bond lengths, and 1% high and 13% for 53 coordination numbers. No formation energy or thermal conductivity was compared. Those cases had ε∞ from VASP's finite field at one k-point, so the index and κ with our DFT code's ε∞ haven't been compared with measurements.", "properties": {"density": {"bar": "met", "least_change_taken_as_resolved": "12%"}, "Young's modulus": {"bar": "missed, with an error in a change of 21% (23% among films), against a bar of 11% and 64% for predicting no change", "least_change_taken_as_resolved": "26%"}, "refractive index": {"bar": "missed, with an error in a change of 4.1% among films, against a bar of 3.5% and 19% for predicting no change", "least_change_taken_as_resolved": "7%"}, "dielectric constant κ": {"bar": "missed, with an error in a change of 37% (45% among films), against a bar of 15% and 90% for predicting no change", "least_change_taken_as_resolved": "57%"}, "mean bond length": {"bar": "missed, with an error in a change of 2.7% among films, against a bar of 2% and 22% for predicting no change", "least_change_taken_as_resolved": "4%"}, "mean coordination number": {"bar": "missed, with an error in a change of 13% (15% among films), against a bar of 10% and 69% for predicting no change", "least_change_taken_as_resolved": "17%"}}}, "density_g_per_cm3": {"mean": 6.551, "standard_error": 0.051, "cells": 6}, "youngs_modulus_gpa": {"mean": 104.742, "standard_error": 3.656, "cells": 6}, "refractive_index": {"mean": 2.221, "standard_error": 0.009, "cells": 4}, "static_dielectric_constant": {"mean": 14.979, "standard_error": 0.143, "cells": 4}, "mean_coordination": {"mean": 5.123, "standard_error": 0.054, "cells": 6}, "mean_bond_length_angstrom": {"mean": 2.112, "standard_error": 0.003, "cells": 6}, "formation_energy_ev_per_atom": {"mean": -1.7, "standard_error": 0.006, "cells": 6}, "reuss_lower_bound_on_youngs_modulus_gpa": 92.327, "neighbours": {"In": {"O": {"number": 5.543, "median_distance_angstrom": 2.161}}, "O": {"In": {"number": 2.658, "median_distance_angstrom": 2.161}, "Zn": {"number": 1.237, "median_distance_angstrom": 2.006}}, "Zn": {"O": {"number": 4.406, "median_distance_angstrom": 2.006}}}, "notes_on_the_results": {"remarks": ["2 of the 6 melts showed Bragg peaks at first, and ended amorphous only when cooled again, faster.", "HSE06's highest filled and lowest empty levels at Γ, which may be a defect's, lie 1.96, 2.23, 1.94, 1.84 eV apart in the cells. It puts the six levels on each side of the gap 1.15 eV further apart, on average, than r²SCAN does.", "No Tauc gap is given, since the fitted line ends below the cells' lowest transitions.", "The cells' own indices are 2.228, 2.195, 2.227, 2.232, and those cells' mean density is 6.537 g/cm³.", "These cells' mean spectrum absorbs at the index's wavelength (α is about 2,000 cm⁻¹), so that figure is the real part."]}, "run_times": ["melt and quench on the learned potential PET-MAD-S 1.6 (97 atoms): 5,410 s on 16 vCPUs (Intel Xeon).", "r²SCAN response to a field in our DFT code, 4 runs (97 to 102 atoms): 27 to 31 s each on one H100."]}